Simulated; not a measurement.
{"film": "amorphous In–Ga–Zn oxide (In:Ga:Zn = 2:1:1)", "defect": "one H in an oxygen vacancy", "method": "Plane-wave PAW DFT in VASP 6.6.1, with the potentials In_d, Ga_d_GW, Zn, O and H, at 450 eV, in a periodic amorphous cell of about 72 metal atoms, made self-consistent at the one k-point (¼, ¼, ¼). Each run begins with a rough one in PBEsol, which in a charged cell gives a BRMIX warning, as it starts from neutral atoms. Every run is a single point at a structure that r²SCAN relaxed in our DFT code, in a cell that a learned potential had quenched. A defect's structure is a minimum from a search about one site. It needn't be the lowest there, nor its charge the stable one. The cell has one defect for about 100 O, and a uniform background cancels any charge. Its O are matched to the perfect film's by the least movement, which also names any vacant site, and a distance from the defect is from the nearest of that site and its H. r²SCAN and LAK are meta-GGAs, and HSE06 is a screened hybrid. A shift is a core electron's binding energy, as XPS sees it, less its element's mean in the perfect cell. An initial-state shift has no hole, and is that of the depth of r²SCAN's 1s level, for the metals too. A shift with the hole comes from the cost in total energy of taking an electron from one atom's O 1s, In 3d, Ga 2p or Zn 2p shell and out of the cell, while the valence electrons relax, without spin, and the atoms and the other core electrons are held. That cost less the 1s level's depth is set against its mean over eight O, or two atoms of that metal, drawn at random from the perfect cell, and the difference is added to the initial-state shift. A defect's cell is aligned with the perfect one on the levels of the half of the atoms that lie furthest from the defect. The atoms described are any hydroxyl's O, the nearest metal to any H on metal and, where electrons are trapped, the nearby metal or pair of metals whose spheres gain most s electrons in r²SCAN. Beside an H, those must also match the metals that hold the electrons in our DFT code. If that leaves no O or no metal, the most changed one is added, which is that within 4 Å whose 1s level the defect moves most, up or down. In, Ga and Zn count as bonded to O within 2.65, 2.35 and 2.5 Å, and to H within 2.45, 2.2 and 2.25, and H to O within 1.3.", "film's_making": "The film is modelled by 8 cubic, periodic and stoichiometric cells of 171 atoms, with no surface and no hydrogen of their own. A learned potential cooled each from a melt, at 10 K/ps from 1,900 to 700 K, at no pressure. r²SCAN relaxed the cells to zero pressure, though a cube keeps a shear stress of about 1 GPa, and aged them: it put a vacancy (neutral, and +2) or a proton at each O, or a hydride beside each metal atom, relaxed, undid that and relaxed again, and kept any form that was over 0.04 eV lower with no O–O or metal–metal bond. A wider search can still find lower ones. A sputtered or ALD film isn't made so, and its structure may differ.", "known_errors": "An initial-state shift can have the wrong sign beside a defect: in our first 450 or so defects, r²SCAN's hole added 0.4 to 1.0 eV at a hydroxyl, and took 0.3 to 1.0 eV from a metal with trapped electrons, 0.2 ± 0.1 from a hydride's metal and 0.1 ± 0.2 from an O beside a vacancy. Beside a charged defect that was alone, with no free carriers, the shifts would be roughly 0.2 eV higher for each positive charge and lower for each negative one, which can be 100% of them, and that isn't added. The few drawn atoms leave the zero of the shifts with a hole unsure by about 0.04 eV, or 8% of a shift of 0.5 eV. In five defects' cells, a cutoff of 600 eV or four k-points moved r²SCAN's shifts by at most 0.01 eV, or 2% of their mean size. Between gases, such shifts were within about 5% of those of PySCF with all electrons, though each metal had only two or three gases. No larger cell was tried, and no second code has repeated a film.", "lab_check": "Against hydroxyls' measured O 1s shifts in eight crystalline hydroxides and oxyhydroxides, r²SCAN's were 14% (0.16 eV) off on average, mostly too small, which passes our bar of 25%. LAK's and HSE06's were 12% off. In amorphous InGaZnO₄, ZnGa₂O₄ and ZnAl₂O₄, seven separations of O 1s from a metal's line, less the same in that metal's own oxide, were 92% (0.23 eV) off in r²SCAN, which misses that bar, though the sources themselves scatter by 0.1 to 0.3 eV. The shifts of metal–metal bonds in GaSe and InSe had the right sign and were 33% too small, but are too few for a test. No shift at a vacancy or a hydride was checked.", "series": "XPS shifts: single H atoms in oxygen vacancies in amorphous In–Ga–Zn oxide (In:Ga:Zn = 2:1:1)", "cell": {"name": "cell 4, site 79, from a later search", "atoms_with_no_defect": "In36 Ga18 Zn18 O99", "side_Å": 13.0, "film's_density_g/cm³": 6.1}, "charge": "−1", "hydrogen_is": "H on metal", "metals_about_the_vacant_site_in_the_perfect_film": "In2Ga", "atoms_within_4_Å_of_the_defect_or_described_below,_by_their_numbers_in_this_cell,_xyz_in_Å": "the vacant site: -0.10 1.43 0.58; H 170: 0.00 0.00 0.00; Ga 42: 0.75 0.74 -1.21; In 12: -0.56 0.15 2.02; In 29: -1.03 3.08 1.41; O 98: 1.14 -0.75 -2.21; O 95: -2.37 -0.45 0.97; O 142: -0.07 2.20 -1.91; Zn 61: 2.40 1.90 1.40; Zn 54: -2.24 -1.30 -0.70; O 99: 2.46 1.16 -0.50; O 146: 1.16 3.35 2.19; O 156: 1.69 0.00 2.35; O 167: -0.96 -2.45 -1.63; O 80: 0.93 -2.76 1.07; O 81: -2.50 0.20 -1.94; O 90: -0.49 1.57 3.74; Zn 56: -3.05 1.64 -0.64; In 22: 0.98 -3.05 -0.99; O 127: -3.03 3.08 0.71; Zn 62: -0.39 -1.34 -3.27; O 93: 3.07 -1.92 -0.32; O 155: -0.72 5.12 0.43; Ga 52: 0.71 2.96 3.91; Ga 46: 3.63 -0.24 -0.91; O 164: -0.95 -1.48 3.34; In 26: -1.24 4.41 -1.48; In 6: 2.73 -1.95 1.95; O 114: 3.16 3.70 0.48; In 35: -1.66 1.57 -3.27", "about_this_form": ["In r²SCAN this form's highest filled level lies over the conduction edge or within 0.3 eV of it, so in a larger cell the band may take its electrons.", "Its H is bonded as at charge +1, and metals nearby trap the two further electrons. Except in Ga-rich films with no In, such forms nearly always lie over their site's form at +1 in HSE06, even with the Fermi level at the conduction edge."], "atoms": [{"line": "O 1s of atom 90", "is": "the most changed O within 4 Å", "neighbours_(and_how_many_O_each_metal_has)": "Ga at 1.84 Å (4 O), Zn at 1.88 Å (4 O), In at 2.23 Å (4 O)", "from_the_defect_Å": 3.18, "in_the_perfect_film": "Ga at 1.87 Å (4 O), Zn at 1.95 Å (4 O), In at 2.24 Å (5 O), In at 2.63 Å (6 O)", "moved_from_there_Å": 0.28, "initial-state_shift_in_r²SCAN_eV": 0.19, "of_which_the_change_from_the_perfect_film_eV": -0.36, "shift_with_the_hole_eV": {"r²SCAN": 0.07, "LAK": 0.02, "HSE06": -0.01}}, {"line": "Ga 2p of atom 42", "is": "the nearest metal to an H on metal", "neighbours": "O at 1.82, 1.84 and 1.90 Å; H at 1.60 Å; nearest metal Ga at 3.06 Å", "from_the_defect_Å": 1.6, "in_the_perfect_film": "O at 1.82, 1.84, 1.87 and 1.90 Å; nearest metal Zn at 3.09 Å", "moved_from_there_Å": 0.33, "initial-state_shift_in_r²SCAN_eV": 0.01, "of_which_the_change_from_the_perfect_film_eV": 0.03, "shift_with_the_hole_eV": {"r²SCAN": -0.26, "LAK": -0.31, "HSE06": -0.32}}, {"line": "In 3d of atom 29", "is": "a metal with a share of the trapped electrons", "neighbours": "O at 2.12, 2.16, 2.29 and 2.34 Å; nearest metal In at 3.02 Å", "from_the_defect_Å": 2.07, "in_the_perfect_film": "O at 2.05, 2.15, 2.15, 2.19, 2.25 and 2.63 Å; nearest metal Ga at 2.99 Å", "moved_from_there_Å": 0.24, "s_electrons_gained_in_r²SCAN": 0.19, "initial-state_shift_in_r²SCAN_eV": 0.04, "of_which_the_change_from_the_perfect_film_eV": -0.08, "shift_with_the_hole_eV": {"r²SCAN": -0.8, "LAK": -0.83, "HSE06": -0.93}}, {"line": "In 3d of atom 12", "is": "a metal with a share of the trapped electrons", "neighbours": "O at 2.13, 2.18, 2.23 and 2.28 Å; H at 2.10 Å; nearest metal In at 3.02 Å", "from_the_defect_Å": 1.98, "in_the_perfect_film": "O at 2.08, 2.10, 2.19, 2.22 and 2.24 Å; nearest metal Zn at 3.31 Å", "moved_from_there_Å": 0.22, "s_electrons_gained_in_r²SCAN": 0.06, "initial-state_shift_in_r²SCAN_eV": 0.43, "of_which_the_change_from_the_perfect_film_eV": 0.15, "shift_with_the_hole_eV": {"r²SCAN": -0.31, "LAK": -0.35, "HSE06": -0.38}}], "other_atoms_within_4_Å": {"columns": "the atom (and its neighbours), its distance from the defect in Å, its initial-state shift in r²SCAN, and the change in that from the perfect film, in eV", "rows": ["O 98 (InGaZn2) 2.60 -0.24 -0.20", "O 95 (In2Zn) 2.60 -0.25 -0.09", "O 142 (In3Ga) 2.61 -0.26 0.03", "Zn 61 (5 O) 2.67 0.16 -0.01", "Zn 54 (4 O) 2.69 -0.10 -0.09", "O 99 (InGa2Zn) 2.76 0.79 0.10", "O 146 (InGaZn2) 2.80 0.30 -0.25", "O 156 (In2Zn2) 2.89 0.28 0.07", "O 167 (In2Zn2) 3.09 0.30 0.24", "O 80 (In3) 3.10 0.23 -0.14", "O 81 (InZn3, was InZn4) 3.17 -0.27 -0.15", "Zn 56 (4 O) 3.20 -0.31 0.02", "In 22 (6 O) 3.36 0.28 0.09", "O 127 (In2Zn) 3.37 -0.73 -0.13", "Zn 62 (4 O, was 5 O) 3.56 0.03 0.07", "O 93 (In2Ga2) 3.64 0.82 0.00", "O 155 (In2Ga) 3.75 0.25 0.09", "Ga 52 (4 O) 3.75 0.00 -0.23", "Ga 46 (4 O) 3.75 0.38 0.06", "O 164 (In3Zn) 3.78 -0.14 -0.16", "In 26 (5 O) 3.80 0.36 0.26", "In 6 (6 O) 3.88 0.35 0.10", "O 114 (In2Zn2) 3.97 -0.43 0.01", "In 35 (6 O) 3.99 -0.93 -0.06"]}, "initial-state_shifts_in_r²SCAN_of_the_cell's_98_O": {"mean_change_from_the_perfect_film_of_the_15_within_4_Å_eV": -0.06, "greatest_eV": {"here": 0.82, "at_the_same_sites_in_the_perfect_film": 0.82}, "number_over_+0.8_eV": {"here": 1, "at_the_same_sites_in_the_perfect_film": 1}}, "rough_addition_to_the_shifts_beside_the_defect_if_it_were_alone,_with_no_background_or_free_carriers,_as_a_point_charge_in_the_film's_calculated_static_permittivity_eV": -0.19, "mean_seconds_for_one_hole_on_16_vCPUs,_with_the_last_two_starting_from_r²SCAN's_orbitals": {"the start in PBEsol": 250, "r²SCAN": 376, "LAK": 528, "HSE06": 2620}, "run_times": ["r²SCAN ground state, with core levels and field gradients, in VASP, 2 runs (171 atoms): 772 to 851 s each on 16 vCPUs (AMD EPYC, Intel Xeon).", "single points with a core hole in r²SCAN, then LAK, then HSE06, in VASP, 4 runs (171 atoms): 3,460 to 4,256 s each on 16 vCPUs (AMD EPYC, Intel Xeon).", "LAK ground state, with core levels and field gradients, in VASP (171 atoms): 794 s on 16 vCPUs (Intel Xeon).", "HSE06 ground state, with core levels and field gradients, in VASP (171 atoms): 3,660 s on 16 vCPUs (AMD EPYC)."]}